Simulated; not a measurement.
{"step": "Al(CH3)2F* → Al(CH3)2* + F*", "face": "RhAl(110)", "about": "Part of a network of reactions for the thermal atomic layer deposition of RhAl on itself. The slab was cut from the crystal at rev-vdW-DF2's lattice (a = 2.990 Å), and is 6.4 Å thick, with its lowest 50% of atoms held and Al and Rh outermost. In rev-vdW-DF2 it had the lowest surface energy of 8 endings of 5 low-index faces that aren't polar, each in its smallest cell, at chemical potentials midway between those of the film's equilibria with its two neighbouring solids. In rev-vdW-DF2's tests of this slab with Cl, CO and an adatom, a finer k-mesh than the energies' moved an energy of adsorption by up to 0.04 eV (2.3%), a wider cell (where the site was the same) by 0.009 eV (0.5%), and more held layers by 0.06 eV (3.7%), where the percentages are of those energies' mean size.", "method": "Plane-wave PAW DFT in our DFT code. rev-vdW-DF2 made the structures and vibrations, from starts that learned potentials proposed, and r²SCAN+rVV10, optB88-vdW and RPBE are single points on those structures. optB88-vdW is close kin to rev-vdW-DF2, so their agreement shows little, and RPBE has no dispersion, so it binds large fragments too weakly. A star marks what is adsorbed. Each fragment is alone in its cell on a clean face, where a film that grows is crowded and rough. Energies are electronic, with no zero-point energy unless they say so. The slab is Al32Rh32, with its lowest 32 atoms held, in a cell of 1.01 nm² by 25 Å, with a dipole correction. Its k-mesh is 2×2 shifted for structures and 3×3 for energies, which are extrapolated from a Gaussian smearing of 0.2 eV. Each energy had a search for lower electronic states. rev-vdW-DF2's also tested for a magnet, and the other methods have spin only where it found one. Wavenumbers are with the slab held still, so by the reduced mass the stretch of a bond to one of its atoms is too low, by up to about half where that atom is much the lighter. Reactants and products are each at their lowest found, and apart, from runs that aren't among those timed here. Free molecules and solids were relaxed in rev-vdW-DF2 too, in cells and meshes of their own, and each method has one cutoff for them and the slab. Atoms count as bonded within 1.22 times the sum of their covalent radii plus 0.1 Å, and hollows of different stacking aren't told apart.", "search": "The learned potential PET-MAD began 18 scans and 40 guesses with the bonds half made, and refined the lowest, which it also tried at 24 other places. Another learned potential climbed from 32 copies of the lowest tops. DFT tried 2 of the lowest paths, and a lower one may exist. Moves between sites and conformers are taken to be faster than the step. One calculator jumped between all these structures, which is the likely cause of any warning on its trajectory's energy.", "known_errors": ["Against 15 barriers of small molecules on Ru, Rh, Ir and NiAl, derived from measurements (three are those of functionals that match molecular beams, one of them RPBE), the mean absolute error was 0.41 eV (46% of the mean size) in rev-vdW-DF2, 0.50 (55%) in r²SCAN+rVV10, 0.35 (39%) in optB88-vdW and 0.16 (18%) in RPBE. On average rev-vdW-DF2 put the 7 from the gas 0.56 eV (77%) too low, the 5 splittings on the surface 0.29 eV (31%) too low and the 3 recombinations 0.28 eV (22%) too high. In rev-vdW-DF2, 29 differences between them of over 0.2 eV (0.87 on average) were 58% off, and 86% had the right sign. So rev-vdW-DF2 missed our pass mark (0.2 eV and 25%, with differences under 50% off and 85% right in sign). RPBE met it. Trends between faces are barely tested. No measured case had a halogen, a precursor or a large ligand, or was on Mo or a silicide.", "In all 26 whole reactions that were checked against tabulated enthalpies (of metal halides, carbonyls and RuO₄), all four methods put the way from the gaseous precursor to the film too far uphill, by a mean 1.6 to 1.9 eV a molecule (47% to 57% of the mean size). Their spread doesn't show this error, and how it's shared among the steps is unknown.", "A random 162 steps were searched again on PET-MAD alone, about three times as hard and from another seed. In rev-vdW-DF2 its top was over 0.1 eV lower (about 14% of a typical barrier) in 24, and that much higher in 11. Only 10 of the lower ones were converged saddles that lead to the products, and those were at most 0.5 eV lower.", "As a test of the program alone, VASP made r²SCAN+rVV10 single points on the same structures for 1099 steps of smaller fragments without spin. Its barriers differed from our DFT code's by a mean 0.004 eV (0.6% of their mean size), and by at most 0.03."], "outcome": "The top is a saddle that was converged on DFT's forces, with a negative curvature along its mode. DFT relaxations from its two sides gave the structures before and after it. Those could stop at 0.05 eV/Å, so either may be a shelf and no true minimum.", "top_above_the_reactants_eV": {"rev-vdW-DF2": 0.88, "r²SCAN+rVV10": 1.05, "optB88-vdW": 0.77, "RPBE": 0.65, "range": "0.40 eV, 48% of their mean size (0.28 eV without RPBE)"}, "top_above_the_free_molecule_eV": {"rev-vdW-DF2": -0.83, "r²SCAN+rVV10": -0.96, "optB88-vdW": -0.91, "RPBE": -0.09, "range": "0.87 eV, 125% of their mean size (0.13 eV without RPBE)", "signs": "agree"}, "reaction_energy_eV": {"rev-vdW-DF2": 0.85, "r²SCAN+rVV10": 0.89, "optB88-vdW": 0.85, "RPBE": 0.71, "range": "0.18 eV, 22% of their mean size (0.04 eV without RPBE)", "signs": "agree"}, "rates": {"about": "By transition-state theory, at kT/h over the highest in free energy of the top and the two sides, with no tunnelling, diffusion or count of equivalent paths. Where two fragments meet, a constant is per site, and is to be multiplied by both coverages. The adsorbate's atoms vibrate harmonically on a rigid slab, with imaginary modes and those under 50 cm⁻¹ raised to that, which understates the entropy of what is loosely bound.", "°C": [200, 300, 400], "forward": {"rev-vdW-DF2_zero_point_change_to_the_top_eV": -0.06, "rev-vdW-DF2_prefactor_over_the_top_at_300_°C_per_s": "1.5e+14", "log10_rate_constant_per_s": {"rev-vdW-DF2": [5.3, 6.9, 8.1], "r²SCAN+rVV10": [3.5, 5.4, 6.8], "optB88-vdW": [5.6, 7.3, 8.5], "RPBE": [7.2, 8.6, 9.5], "range": [3.7, 3.2, 2.7], "range_without_RPBE": [2.1, 1.9, 1.7]}}, "backward": {"rev-vdW-DF2_zero_point_change_to_the_top_eV": -0.03, "rev-vdW-DF2_prefactor_over_the_top_at_300_°C_per_s": "5.4e+12", "log10_rate_constant_per_s": {"rev-vdW-DF2": [12.7, 12.7, 12.8], "r²SCAN+rVV10": [11.3, 11.5, 11.7], "optB88-vdW": [13.0, 13.1, 13.1], "RPBE": [13.0, 13.1, 13.1], "range": [1.7, 1.6, 1.4], "range_without_RPBE": [1.7, 1.6, 1.4]}}, "from_the_gas": {"about": "Of an ideal gas that is trapped at every collision, and then either leaves or takes this step, on 15 sites a nm².", "collisions_per_site_and_s_at_10_Pa": [9300.0, 8400.0, 7800.0], "log10_chance_per_collision": {"rev-vdW-DF2": [0.0, 0.0, 0.0], "r²SCAN+rVV10": [0.0, 0.0, 0.0], "optB88-vdW": [0.0, 0.0, 0.0], "RPBE": [-4.1, -3.9, -3.7], "range": [4.1, 3.9, 3.7], "range_without_RPBE": [0.0, 0.0, 0.0]}}}, "in_rev-vdW-DF2": {"apart": {"Al(CH3)2F*": "Al to 2 Al and 2 Rh; C to 1 Rh; F to 1 Al", "Al(CH3)2*": "Al to 2 Al and 2 Rh; C to 1 Rh", "F*": "F to 1 Al"}, "along_the_path": {"before": {"eV_against_the_top_on_the_structures_mesh": -0.52, "parting_Al1–F10_Å": 1.88, "bonded": "Al to 1 Al and 1 Rh; F to 1 Al"}, "top": {"eV_against_the_top_on_the_structures_mesh": 0.0, "parting_Al1–F10_Å": 3.19, "bonded": "Al to 1 Al and 2 Rh; F to 1 Al"}, "after": {"eV_against_the_top_on_the_structures_mesh": -0.03, "parting_Al1–F10_Å": 3.99, "bonded": "Al to 2 Al and 2 Rh; F to 1 Al"}}, "at_the_top": {"bonds_to_the_slab_Å": {"Al1–Rh(s)": [2.52, 3.02], "Al1–Al(s)": [2.92], "F10–Al(s)": [1.71]}, "own_bonds_Å": {"Al1–C2": 1.97, "Al1–C6": 1.99}, "bader_charge_e": -0.29, "bader_charges_e": {"Al1": 2.04, "C2": -0.71, "C6": -0.72, "F10": -0.89}, "work_function_eV": {"clean": 5.05, "with_it": 5.26}, "d_band_centre_of_the_bonded_atoms_when_clean_eV": -1.61, "largest_move_of_a_slab_atom_Å": 0.41, "wavenumbers_cm-1": "47i 33 57 60 74 95 112 135 142 151 225 535 547 563 573 608 645 699 1161 1171 1369 1373 1386 1393 2893 2911 2959 2985 2988 2998", "structure_Å": "Al1 0.00 0.00 2.13; C2 1.41 -0.58 3.39; H3 0.97 -1.16 4.22; H4 1.87 0.32 3.83; H5 2.22 -1.17 2.94; C6 -1.73 0.42 3.02; H7 -2.54 0.91 2.46; H8 -1.48 1.10 3.86; H9 -2.14 -0.51 3.44; F10 -0.22 3.18 2.11; Al(s) -1.85 0.72 -0.02; Rh(s) 0.74 0.67 -0.18; Rh(s) -0.95 -1.72 -0.15; Al(s) -0.09 3.09 0.41"}}, "notes": ["No barrier was sought between the gas and its adsorbed state.", "In optB88-vdW, RPBE the top lies below the reactants or the products, so the barrier is only the rise to the higher of those."], "run_times": ["a search for a fragment's poses with the learned potential PET-MAD (74 atoms): 522 s on 16 vCPUs (Intel Xeon).", "a search for a step's saddles with the learned potential PET-MAD (74 atoms): 929 s on 16 vCPUs (AMD EPYC).", "rev-vdW-DF2 search for a saddle and its ends in our DFT code, with the learned potential PET-MAD choosing the steps, 2 runs (74 atoms): 305 to 411 s each on 16 vCPUs (AMD EPYC).", "rev-vdW-DF2 relaxation of a slab in our DFT code (64 atoms): 21 s on 16 vCPUs (AMD EPYC).", "rev-vdW-DF2 single point on a slab in our DFT code, with a search for lower electronic states, 3 runs (64 to 74 atoms): 12 to 189 s each on 16 vCPUs (AMD EPYC).", "r²SCAN+rVV10 single point on a slab in our DFT code, with a search for lower electronic states, 2 runs (64 to 74 atoms): 72 to 100 s each on 16 vCPUs (AMD EPYC).", "optB88-vdW single point on a slab in our DFT code, with a search for lower electronic states, 2 runs (64 to 74 atoms): 21 to 39 s each on 16 vCPUs (AMD EPYC).", "RPBE single point on a slab in our DFT code, with a search for lower electronic states, 2 runs (64 to 74 atoms): 18 to 31 s each on 16 vCPUs (AMD EPYC).", "searches for saddles and their ends with a learned potential, and not DFT (74 atoms): 78 s on one shared H100.", "rev-vdW-DF2 force constants of an adsorbate by finite differences in our DFT code, 2 runs (74 atoms): 495 to 860 s each on 16 vCPUs (Intel Xeon)."]}